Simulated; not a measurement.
{"series": "Loss of NEt2 from MCp2(NEt2)2 as a radical, in the gas", "what_changes": "the central atom, M", "about": "These values are gathered from the members' own records, and the series may have further members that aren't given here. A pair of members is compared in the methods that have both. The methods disagree on it if two put it in opposite orders, each by more than any stated margin, and it's otherwise too close to tell if one is within that margin. Signs are counted likewise. A percentage is null where the mean size is within the margin. Agreement between methods doesn't show that they're right.", "quantities": [{"quantity": "the reaction's enthalpy at 298 K, in kJ/mol", "methods_and_checks": ["Single points, in Gaussian bases, on PBE0-D3(BJ) structures, with shared vibrational and spin–orbit terms. CCSD(T) is in a triple-zeta basis, with MP2's correction to quadruple zeta. A member may never have been made. The check that follows covers only the members that are marked as within it. On 30 measured transition metals' bond enthalpies (nearly all to F, Cl or methyl, and none of them to Zr or Hf), ωB97M-V is off by a mean of 18 kJ/mol (4.8%), and passes the marks that were set beforehand."], "members": [{"member": "TiCp2(NEt2)2", "ωB97M-V": 146.5, "PBE0-D3(BJ)": 147.9, "r²SCAN-D4": 163.1, "ωB97M(2)": 187.8}, {"member": "ZrCp2(NEt2)2", "ωB97M-V": 277.6, "PBE0-D3(BJ)": 262.0, "r²SCAN-D4": 255.7, "ωB97M(2)": 285.2}, {"member": "HfCp2(NEt2)2", "ωB97M-V": 303.8, "PBE0-D3(BJ)": 283.5, "r²SCAN-D4": 274.9, "ωB97M(2)": 310.3}], "agreement": {"margin": 4.0, "all methods": {"on_each_member's_sign": {"agree": 3, "disagree": 0}, "on_each_pair's_order": {"agree": 3, "disagree": 0}}, "PBE0-D3(BJ) against ωB97M-V": {"on_each_member's_sign": {"agree": 3, "disagree": 0}, "on_each_pair's_order": {"agree": 3, "disagree": 0}, "mean_difference": -11.5, "mean_absolute_difference_as_percent_of_the_mean_size": 5.1, "mean_absolute_difference_in_changes_between_members_as_percent_of_their_mean_size": 13.8}, "r²SCAN-D4 against ωB97M-V": {"on_each_member's_sign": {"agree": 3, "disagree": 0}, "on_each_pair's_order": {"agree": 3, "disagree": 0}, "mean_difference": -11.4, "mean_absolute_difference_as_percent_of_the_mean_size": 9.3, "mean_absolute_difference_in_changes_between_members_as_percent_of_their_mean_size": 28.9}, "ωB97M(2) against ωB97M-V": {"on_each_member's_sign": {"agree": 3, "disagree": 0}, "on_each_pair's_order": {"agree": 3, "disagree": 0}, "mean_difference": 18.5, "mean_absolute_difference_as_percent_of_the_mean_size": 7.6, "mean_absolute_difference_in_changes_between_members_as_percent_of_their_mean_size": 22.1}}}, {"quantity": "the length of the bond that breaks, in Å", "methods_and_checks": ["Relaxed in PBE0-D3(BJ), in the DFT code. On 33 measured gas-phase bond lengths, PBE0-D3(BJ) is off by a mean of 0.009 Å (0.5%), and passes the marks that were set beforehand."], "members": [{"member": "TiCp2(NEt2)2", "PBE0-D3(BJ)": 1.98}, {"member": "ZrCp2(NEt2)2", "PBE0-D3(BJ)": 2.097}, {"member": "HfCp2(NEt2)2", "PBE0-D3(BJ)": 2.085}]}]}